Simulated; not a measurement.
{"series": "Substitutes for Ga, and its vacancy, at the Lomer edge dislocation (P core) in GaP", "what_changes": "the defect", "about": "These values are gathered from the members' own records, and the series may have further members that aren't given here. A pair of members is compared in the methods that have both. The methods disagree on it if two put it in opposite orders, each by more than any stated margin, and it's otherwise too close to tell if one is within that margin. Signs are counted likewise. A percentage is null where the mean size is within the margin. Agreement between methods doesn't show that they're right.", "quantities": [{"quantity": "the binding energy at the best place found, with the Fermi level at mid-gap unless a note says otherwise, in eV (positive for attraction)", "methods_and_checks": ["Plane-wave PAW DFT, on periodic arrays of dislocations 1 to 4 nm apart. r²SCAN relaxed the structures, and the other methods are single points. This kind of calculation missed its small check against measurements. In Si, r²SCAN binds neutral O 44% and neutral B 90% more strongly than measured, and neutral Au 53% more weakly, though measurements average over sites. A weaker check of sites, mostly against images of nitride alloys, passed with 9 of 10: in eight cases in GaN, AlN and diamond (four from one experiment) r²SCAN puts the solute on the observed side of the core, as its size alone would, and in GaN it picks the dislocation that gathers more Al, but not the one that gathers more Mg. Binding energies in other hosts, and the charge levels, are unchecked."], "members": [{"member": "vacancy", "note": "Its charge is −1 at the core and −2 in the perfect crystal. Its record lists doubts.", "r²SCAN": 2.18, "HSE06": 2.48, "dielectric-dependent r²SCAN hybrid": 2.29}, {"member": "Be", "note": "Its charge is −1 at the core and −1 in the perfect crystal. Its record lists doubts.", "dielectric-dependent r²SCAN hybrid": 0.7}, {"member": "B", "note": "Its record lists doubts.", "r²SCAN": 1.15, "HSE06": 1.2}, {"member": "C", "note": "Its charge is +1 at the core and +1 in the perfect crystal. The guest has left its site and is bonded to Ga, as when it changes places with a neighbour, both at the core and in the perfect crystal. Its record lists doubts.", "r²SCAN": 1.84, "HSE06": 1.91, "dielectric-dependent r²SCAN hybrid": 1.9}, {"member": "Mg", "note": "Its charge is −1 at the core and −1 in the perfect crystal. Its record lists doubts.", "r²SCAN": 1.36, "dielectric-dependent r²SCAN hybrid": 1.41}, {"member": "Al", "note": "Its record lists doubts.", "r²SCAN": 0.04, "HSE06": 0.02, "dielectric-dependent r²SCAN hybrid": 0.04}, {"member": "Si", "note": "Its charge is +1 at the core and +1 in the perfect crystal. Its record lists doubts.", "HSE06": 0.3, "dielectric-dependent r²SCAN hybrid": 0.28}, {"member": "P", "note": "Its charge is 0 at the core and +1 in the perfect crystal. Its record lists other doubts.", "r²SCAN": 1.26, "dielectric-dependent r²SCAN hybrid": 1.24}, {"member": "Ti", "note": "Its charge is −1 at the core and 0 in the perfect crystal. Its record lists doubts.", "r²SCAN": 0.95, "HSE06": 0.93, "dielectric-dependent r²SCAN hybrid": 1.04}, {"member": "Cr", "note": "Its charge is −1 at the core and −1 in the perfect crystal. Its record lists doubts.", "HSE06": 1.29, "dielectric-dependent r²SCAN hybrid": 1.31}, {"member": "Mn", "note": "Its charge is −1 at the core and −1 in the perfect crystal. Its record lists doubts.", "r²SCAN": 1.1}, {"member": "Ni", "note": "Its charge is −1 at the core and −1 in the perfect crystal. Its record lists other doubts."}, {"member": "Cu", "note": "Its charge is −2 at the core and −2 in the perfect crystal. Its record lists doubts."}, {"member": "Zn", "note": "Its charge is −1 at the core and −1 in the perfect crystal. Its record lists doubts.", "r²SCAN": 0.77, "dielectric-dependent r²SCAN hybrid": 0.82}, {"member": "Ge", "note": "Its charge is +1 at the core and +1 in the perfect crystal. Its record lists doubts.", "r²SCAN": 0.05, "HSE06": 0.07, "dielectric-dependent r²SCAN hybrid": 0.05}, {"member": "As", "note": "Its charge is 0 at the core and +1 in the perfect crystal. Its record lists doubts."}, {"member": "Cd", "note": "Its charge is −1 at the core and −1 in the perfect crystal. Its record lists doubts.", "r²SCAN": 1.42, "HSE06": 1.43, "dielectric-dependent r²SCAN hybrid": 1.46}, {"member": "In", "note": "Its record lists doubts.", "r²SCAN": 0.66, "HSE06": 0.63, "dielectric-dependent r²SCAN hybrid": 0.66}, {"member": "Sn", "note": "Its charge is 0 at the core and +1 in the perfect crystal. Its record lists doubts."}, {"member": "Au", "note": "Its charge is −2 at the core and −2 in the perfect crystal. Its record lists doubts.", "r²SCAN": 1.79, "HSE06": 1.83, "dielectric-dependent r²SCAN hybrid": 1.84}]}]}